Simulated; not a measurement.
{"formula": "RbCdInI4", "space_group": "P2_1/m", "property": "relaxed structure and formation energy", "method": {"name": "r²SCAN+rVV10", "program": "our DFT code"}, "notes": ["A learned potential took the relaxation's first steps, and DFT finished it. No distortion of lower symmetry was looked for, except any that an order of spins or orbitals brings, so the crystal may be unstable against one.", "The values with spin–orbit coupling rest on a further run, with no atom moved. All the others leave it out. In our tests on six compounds, our DFT code and VASP differed by 0.01 eV per atom on average in the coupling's effect on the formation energy.", "The hull is built from a list of measured and predicted phases of these elements, in the same method. Most of those were relaxed by a learned potential and then loosely by DFT, which in a few left the potential's cell as it was.", "A label such as I1 counts that element's sites, in the structure's order.", "The formation energy is relative to bcc Rb, hcp Cd, fcc In and solid I₂.", "Our list of phases has no other structure of this formula, so none was compared.", "The gap of a halide in r²SCAN+rVV10 is typically 25 to 35% too narrow, by our tests."], "structure": {"cell": {"a": 8.021, "b": 8.066, "c": 9.548, "beta": 108.07}, "sites": [["Rb", "2e", 0.222, 0.25, 0.0537], ["Cd", "2e", 0.7668, 0.25, 0.2075], ["In", "2e", 0.2413, 0.25, 0.5601], ["I", "2e", 0.5706, 0.25, 0.3996], ["I", "2e", 0.5927, 0.25, 0.9055], ["I", "4f", -0.0151, 0.0091, 0.7242]], "relaxed_in": "r²SCAN+rVV10", "before_relaxation": {"source": "a calculated one from the Alexandria database", "space_group": "P2_1/m", "cell": {"a": 8.294, "b": 8.383, "c": 9.75, "beta": 108.01}, "sites": [["Rb", "2e", 0.2206, 0.25, 0.0572], ["Cd", "2e", 0.7573, 0.25, 0.2063], ["In", "2e", 0.235, 0.25, 0.557], ["I", "2e", 0.5659, 0.25, 0.3973], ["I", "2e", 0.5835, 0.25, 0.9088], ["I", "4f", 0.0014, 0.0053, 0.7264]]}}, "values": {"formation_energy_eV_per_atom": -0.918, "energy_above_hull_meV_per_atom": 37, "cohesive_energy_eV_per_atom": 2.44, "band_gap_eV": 2.8, "gap_is_direct": false, "least_direct_gap_eV": 3.04, "density_g_per_cm3": 4.64, "volume_Å3_per_atom": 41.95, "magnetic_order": "none", "formation_energy_with_spin_orbit_eV_per_atom": -0.903, "band_gap_with_spin_orbit_eV": 2.71, "least_direct_gap_with_spin_orbit_eV": 2.83, "dimensions_of_bonding": 3, "is_polar": false, "nearest_neighbours_Å": {"Cd–I": 2.76, "In–I": 3.44, "Rb–I": 3.6}, "neighbours": {"Rb": "8 I (6 at 3.60 to 3.72 and 2 at 4.27 Å) and 1 Cd at 4.16 Å [1 more I at 4.80 Å]", "Cd": "4 I (1 at 2.76, 1 at 2.79 and 2 at 2.82 Å) [CdI₄ tetrahedron, angles 96 to 119°]", "In": "6 I at 3.44 to 3.61 Å [distorted InI₆ trigonal prism; 2 more I at 4.28 Å]", "I1": "1 Cd at 2.76 Å, 1 In at 3.44 Å and 1 Rb at 3.60 Å", "I2": "1 Cd at 2.79 Å, 1 In at 3.61 Å and 3 Rb (1 at 3.67 and 2 at 4.27 Å)", "I3": "1 Cd at 2.82 Å, 2 In at 3.46 and 3.53 Å and 2 Rb at 3.68 and 3.72 Å"}, "lowest_mixture_of_other_formulas": [{"formula": "RbCdI3", "space_group": "Pnma", "share_of_atoms": 0.714, "formation_energy_eV_per_atom": -1.129, "structure_is_by_analogy": true}, {"formula": "InI", "space_group": "Cmcm", "share_of_atoms": 0.286, "formation_energy_eV_per_atom": -0.522, "structure_is_from": "the Materials Project"}], "energy_above_that_mixture_meV_per_atom": 37}, "notes_on_the_results": {"notes": ["Through its 4 I, Cd shares an edge with 1 In, and corners with 4 In. Through its 6 I, In shares edges with 1 Cd and 2 In, and corners with 4 Cd. That count leaves out Rb.", "No moments survive from a start with parallel spins.", "The band gap is indirect, from a point near k = (0, 0.4, 0.5) to a point near k = (0.2, 0, −0.03). The least direct gap lies at a point near k = (0.24, 0.03, 0.01). Here k is in the reciprocal axes of the conventional cell."], "on_the_method": {"known_error": "On compounds with a large volume per atom in our tests, it missed measured formation enthalpies by 0.06 eV per atom and volumes by 1.7% on average. Its competing phases and elements may have used any of our builds. Put on one zero, their energies agreed within 0.13 meV per atom in nine of ten, but about one magnetic run in fifty ended in another state."}}, "run_times": {"relaxation_and_ground_state": ["The learned potential PET-MAD, first guess at the structure, which DFT may not use (14 atoms): 12 s on 4 vCPUs (Intel Xeon).", "Our DFT code, r²SCAN+rVV10 single point (14 atoms, 3×3×3 k-mesh, spin-polarised): 22 s on 16 vCPUs (Intel Xeon).", "Our DFT code, r²SCAN+rVV10 single point (14 atoms, 12 k-points): 13 s on 4 vCPUs (Intel Xeon).", "Our DFT code, r²SCAN+rVV10 relaxation, 2 runs (14 atoms): 24 s (72 k-points, 2 steps) and 41 s (3×3×3 k-mesh, 8 steps) on 16 vCPUs (Intel Xeon).", "Our DFT code, r²SCAN+rVV10 single point with band energies, 3 runs (14 atoms, 3×3×3 k-mesh): from 11 s (bands at 21 k-points) to 33 s (bands at 77 k-points) on 16 vCPUs (Intel Xeon), summing to 65 s.", "Our DFT code, r²SCAN+rVV10+SOC single point with band energies (14 atoms, 12 k-points, bands at 17 k-points): 41 s on 16 vCPUs (Intel Xeon).", "Together these used 53 vCPU-minutes."]}}